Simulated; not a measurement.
{"formula": "KEu(SO4)F", "space_group": "P-1", "property": "magnetic ground state among collinear orders", "method": {"name": "r²SCAN", "program": "dft", "known_error": "On compounds whose moments are Eu's in our tests, it told rightly whether a magnet has a net moment or is an antiferromagnet in 40 of 65, gave a net moment to 25 of the 51 antiferromagnets, and gave moments to all 6 that have no magnetic order. Its competing phases and elements may have used any of our builds. Put on one zero, their energies agreed within 0.13 meV per atom in nine of ten, but about one magnetic run in fifty ended in another state."}, "notes": ["The moments are spins alone, and a site's is that within a sphere whose radius is about 0.4 of its atom's shortest bond.", "r²SCAN can make the volume of a compound of divalent Eu 5% too small.", "r²SCAN puts europium's filled 4f states too high, so the real gap may be much wider than r²SCAN's."], "caution": "Some of these results are doubtful; see the notes after them.", "values": {"magnetic_order": "ferromagnetic", "kind_of_order_is_decided_in_this_method": false, "net_moment_μB_per_formula_unit": 7.0, "magnetisation_T": 0.67, "site_moments_μB": {"Eu": 6.71}, "list_of_orders": [{"order": "parallel spins", "energy_meV_per_magnetic_atom": 0}, {"order": "spins opposed in none of the Eu–Eu pairs at 3.76 Å, all at 3.95 Å, none at 5.26 Å and none at 5.89 Å", "energy_meV_per_magnetic_atom": 0.1}, {"order": "spins opposed in none of the Eu–Eu pairs at 3.76 Å, none at 3.95 Å, none at 5.26 Å and all at 5.89 Å", "energy_meV_per_magnetic_atom": 0.2}, {"order": "spins opposed in none of the Eu–Eu pairs at 3.76 Å, all at 3.95 Å, none at 5.26 Å and all at 5.89 Å", "energy_meV_per_magnetic_atom": 0.4}, {"order": "spins opposed in all of the Eu–Eu pairs at 3.76 Å, none at 3.95 Å, none at 5.26 Å and all at 5.89 Å", "energy_meV_per_magnetic_atom": 3.8}]}, "structure": {"cell": {"a": 5.265, "b": 7.218, "c": 7.518, "alpha": 111.96, "beta": 91.46, "gamma": 111.07}, "sites": [["K", "2i", 0.198, 0.3577, 0.1222], ["Eu", "2i", 0.4408, 0.9353, 0.7192], ["S", "2i", 0.1399, 0.3154, 0.63], ["O", "2i", 0.1604, 0.2273, 0.4217], ["O", "2i", 0.1589, 0.7679, 0.3529], ["O", "2i", 0.2498, 0.5567, 0.7147], ["O", "2i", 0.3003, 0.2508, 0.7428], ["F", "2i", 0.2486, 0.9857, 0.0062]], "relaxed_in": "r²SCAN", "starting_structure": "a calculated one from the Open Quantum Materials Database"}, "ground_state": {"method": "r²SCAN", "program": "dft", "energy_above_hull_meV_per_atom": 68}, "notes_on_the_results": {"notes": ["By their coarse meshes of k-points, the list's energies can be several meV off.", "The magnetic order is undecided, since the lowest states are too close to rank with confidence. One of them has opposed spins and no net moment, and the values are for another.", "This is the lowest state found from 16 collinear starts. The list's distances and energies, per Eu, are from rougher runs with fewer k-points, on the structure relaxed from parallel spins. With the full k-points, and relaxed only where that promised a gain, the best other state lies 0.1 meV per Eu higher. The gap depends on the order: in r²SCAN and on the same k-points, another state, with opposed spins and no net moment, has a gap that is 0.10 eV wider. The list leaves out further states, from +0.4 up."]}}